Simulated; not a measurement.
{"formula": "La2Mg16Ru", "space_group": "R3m", "property": "Bader charges", "method": {"name": "r²SCAN, with Bader's analysis of the density", "program": "our DFT code", "known_error": "In our tests on over 100 crystals, our DFT code's and VASP's mean charges of an element differed by 0.01 e in the median, and by about 0.3 e at most, in perchlorates, where our DFT code's match a calculation with all the electrons."}, "notes": ["Sites are numbered by element in the order of the structure's list, and are given only where an element's atoms differ by 0.05 e or more.", "A Bader charge is not an oxidation state: in a salt it's usually smaller, and in an alloy it also counts how the atoms share the space.", "Our own script averages the atoms' charges, and gives any maximum of the density on a bond between two like atoms of a non-metal or metalloid to those atoms.", "Electrons between the atoms, as in an electride, count as an atom's unless the density has a maximum there."], "caution": "Some of these results are doubtful; see the notes after them.", "values": {"mean_charges_e": {"La": 1.11, "Mg": null, "Ru": -3.46}, "charges_of_unlike_sites_e": {"La1": 1.05, "La2": 1.16}, "mean_basin_volumes_Å3": {"La": 30.0, "Mg": 14.6, "Ru": 46.7}, "electrons_outside_the_atoms_per_formula_unit": null}, "structure": {"cell": {"a": 10.351, "c": 14.789}, "sites": [["La", "3a", 0, 0, 0], ["La", "3a", 0, 0, 0.3686], ["Mg", "3a", 0, 0, 0.6359], ["Mg", "9b", 0.1636, 0.8364, 0.1873], ["Mg", "9b", 0.1644, 0.8356, 0.8801], ["Mg", "9b", 0.1698, 0.8302, 0.5343], ["Mg", "18c", 0.0389, 0.3715, 0.3699], ["Ru", "3a", 0, 0, 0.8318]], "relaxed_in": "r²SCAN", "starting_structure": "a calculated one from the Alexandria database"}, "ground_state": {"method": "r²SCAN", "program": "our DFT code", "energy_above_hull_meV_per_atom": 64, "magnetic_order": "none"}, "notes_on_the_results": {"notes": ["The density has maxima away from the nuclei, whose 11.75 electrons per formula unit belong to no atom.", "Some are so faint that a small change of the density could remove them. Mg has +0.81 e with them and about +0.27 without, so its charge is not settled.", "The basins leave out 25% of the cell, where the density is under 0.001 electrons per bohr³ or belongs to no atom."]}, "run_times": {"this_property": ["Our DFT code, r²SCAN single point with Bader charges (19 atoms, 200 k-points): 27 s on 16 vCPUs (AMD EPYC)."]}}